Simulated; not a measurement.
{"formula": "PbSe", "space_group": "Fm-3m", "property": "point defect", "of": {"defect": "Br on Se's site"}, "method": {"name": "HSE06 supercell at one k-point, with the atoms held where r²SCAN+rVV10 left them after a search in PBEsol, and corrected for its size", "program": "VASP 6.6.1, with our DFT code for the band gap and the permittivities, and pydefect 0.10.1 for the correction", "known_error": "Twenty donors' levels were 0.13 eV from measured ones on average, but the eight deeper than 0.1 eV were 0.3 off and the worst 1.2."}, "notes": ["Charges from +1 to −1 were calculated, in a supercell of 54 atoms whose images lie 13.0 Å apart. There, at one mean-value k-point, away from Γ, VASP relaxed nine defect structures with PBEsol, and then, with r²SCAN+rVV10, the best at each charge that the defect held. A relaxation stops, often at its first step in the second functional, once it is predicted to gain under 4 meV more in the first or 8 meV in the second, and that gain is counted. One that runs out of steps may have up to 50 meV left. The size correction (after Kumagai and Oba) uses a static permittivity of over 200.", "Only the nearest neighbours are listed, so longer bonds may be left out.", "A shallow level's depth isn't the hybrid's own, since the model takes its mass and permittivity from the study in r²SCAN.", "The remaining notes are on the crystal's structure and ground state.", "Without spin–orbit coupling, the gap in r²SCAN+rVV10 of a compound of Pb, Bi or Po can be far wider than the real one, as it is in PbTe and Bi₂Te₃.", "With spin–orbit coupling a gap in r²SCAN+rVV10 is usually too narrow, so it needn't be nearer the real one than the gap without."], "caution": "Some of these results are doubtful; see the notes after them.", "structure": {"cell": {"a": 6.14}, "sites": [["Pb", "4a", 0, 0, 0], ["Se", "4b", 0.5, 0.5, 0.5]], "relaxed_in": "r²SCAN+rVV10", "starting_structure": "a calculated one from the Materials Project"}, "values": {"host_band_gap_eV": 0.72, "stable_charges": [1, 0], "further_charges_may_be_stable": true, "transition_levels": [{"charges": "+1/0", "above_valence_band_eV": 0.72, "below_conduction_band_eV": 0.0, "kind": "shallow donor"}]}, "ground_state": {"method": "r²SCAN+rVV10", "program": "our DFT code", "energy_above_hull_meV_per_atom": 0, "magnetic_order": "none"}, "notes_on_the_results": {"notes": ["VASP then ran HSE06 on two of the defect's structures and on the perfect cell, with the atoms held. Those are the states that were stable in r²SCAN or might become so, and the hybrid hasn't tested any other charge. The valence-band top is the perfect cell's highest level, moved by r²SCAN's step from its k-point to the true top, and the gap of 0.7 eV is HSE06's by our DFT code. Spin–orbit coupling is left out, and may narrow that gap by up to about 1 eV.", "As the Fermi level rises through the gap, the defect's charge goes from +1 to 0. (+1/0) is shallow: no deeper state of its electron was found, and a hydrogen-like model with a calculated band mass of 0.17 free-electron masses binds it by under 0.01 eV. No negative state was found to be stable in the gap.", "Counting from the valence-band top, the study from r²SCAN+rVV10's energies, in the same gap, has (+1/0) shallow, under 0.01 eV from the conduction-band bottom by a hydrogen-like model.", "At a charge of +1, it has 6 Pb at 3.23 Å, where Se had 6 Pb at 3.07 Å.", "In HSE06 some of the charge is in a band at a charge of 0, so that state is left out.", "At a charge of −1 the extra electrons spread widely from each of the search's usual starting structures that settled in PBEsol, whose conduction band lies too low. So three distorted starting structures were relaxed again at a k-point where that band lies 0.86 eV higher. None gave a settled structure with those electrons localised in the gap. A DX centre isn't ruled out.", "These further numbers aren't settled. A state at a charge of 0 isn't counted, since some of the charge is in a band. If it is counted, then by HSE06's own states, at +1 and 0, (+1/0) lies 0.28 eV inside the conduction band. The energy of so spread an electron depends on the cell. At its one k-point, the perfect crystal's lowest empty level lies 0.42 eV above the conduction-band bottom, and the electron gains up to 0.08 eV by exchange with itself.", "The remaining notes are on the crystal's structure and ground state.", "The crystal's relaxation began in space group Pnma with 8 atoms in the primitive cell, and ended within 0.03 Å of the higher symmetry of space group Fm-3m.", "An estimate puts this formula's other structure higher. It rests on a stored DFT result in our DFT code's r²SCAN+rVV10."]}, "run_times": {"this_property": ["Our DFT code, r²SCAN single point, 2 runs (2 atoms): 3 s (6×6×6 k-mesh) and 4 s (9×9×9 k-mesh) on 4 vCPUs (AMD EPYC).", "Our DFT code, r²SCAN single point with band energies, 3 runs (2 atoms, 7×7×7 k-mesh): from 3 s (bands at 73 k-points) to 4 s (bands at 4 k-points) on 4 vCPUs (AMD EPYC), summing to 10 s.", "Our DFT code, HSE06 single point (2 atoms, 6×6×6 k-mesh): 6 s on 16 vCPUs (AMD EPYC).", "Our DFT code, r²SCAN DFPT Γ-point phonons, permittivity and Born charges with their ground state (2 atoms, 9×9×9 k-mesh, further k-points of its own for the field's response): 20 s on 4 vCPUs (AMD EPYC).", "Our DFT code, r²SCAN DFPT Γ-point phonons with their ground state (2 atoms, 14×14×14 k-mesh): 7 s on 16 vCPUs (AMD EPYC).", "pydefect, finite-size charge corrections, 9 runs: 2 s each on 4 vCPUs (AMD EPYC), summing to 18 s.", "Its runs, timed or not, include those on the perfect crystal, and the semilocal search for the defect's structures."]}}